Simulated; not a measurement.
{"formula": "CdPtGeO5", "space_group": "C2/c", "property": "point defect", "of": {"defect": "N on O's site", "site": ["O", "8f", 0.1149, 0.2054, 0.6159]}, "method": {"name": "DD-RSH-CAM supercell at one k-point, with the atoms held where r²SCAN left them after a search in PBEsol, and corrected for its size", "program": "VASP 6.6.1, with our DFT code for the band gap and the permittivities, and pydefect 0.10.1 for the correction", "known_error": "Four deep acceptors' levels were 0.4 to 1.2 eV deeper than measured."}, "notes": ["Only the nearest neighbours are listed, so longer bonds may be left out.", "The remaining notes are on the crystal's structure and ground state.", "The gap of an oxide of Zn, Cd, In or tetravalent Sn in r²SCAN is often half the real one."], "caution": "Some of these results are doubtful; see the notes after them.", "structure": {"cell": {"a": 6.69, "b": 8.858, "c": 7.206, "beta": 114.86}, "sites": [["Cd", "4e", 0, 0.3355, 0.25], ["Pt", "4a", 0, 0, 0], ["Ge", "4e", 0, 0.6848, 0.25], ["O", "4e", 0, 0.0933, 0.25], ["O", "8f", 0.1149, 0.2054, 0.6159], ["O", "8f", 0.1835, 0.4458, 0.9252]], "relaxed_in": "r²SCAN", "starting_structure": "a calculated one from the Alexandria database"}, "values": {"host_band_gap_eV": 3.41, "stable_charges": [0, -1], "transition_levels": [{"charges": "0/-1", "above_valence_band_eV": 0.92, "below_conduction_band_eV": 2.49}]}, "ground_state": {"method": "r²SCAN", "program": "our DFT code", "energy_above_hull_meV_per_atom": 38, "magnetic_order": "none"}, "notes_on_the_results": {"notes": ["Charges from +1 to −1 were calculated, in a supercell of 80 atoms whose images lie 10.1 Å apart. There, at one mean-value k-point, away from Γ, VASP relaxed ten defect structures with PBEsol, and then, with r²SCAN, the best at each charge that the defect held. A relaxation stops, often at its first step in the second functional, once it is predicted to gain under 4 meV more in the first or 8 meV in the second, and that gain is counted. One that runs out of steps may have up to 50 meV left. The size correction (after Kumagai and Oba) uses a static permittivity of 9.5 to 16.1 by axis. Of three sites it is on the one that is lowest at a charge of −1, by 0.11 and 0.55 eV in PBEsol. Its other charges were started only there, and on another site its levels may differ.", "VASP then ran DD-RSH-CAM on two of the defect's structures and on the perfect cell, with the atoms held. Those are the states that were stable in r²SCAN or might become so, and the hybrid hasn't tested any other charge. The valence-band top is the perfect cell's highest level, moved by r²SCAN's step from its k-point to the true top, and the gap of 3.4 eV is DD-RSH-CAM's by our DFT code. These values leave out spin–orbit coupling, which widens the ground state's gap by 0.07 eV. DD-RSH-CAM's share of exact exchange falls from 100% at short range to 18% at long range, which is the inverse of the crystal's electronic permittivity, and is half way between at 0.3 Å. Where a band edge is made of d levels whose shell isn't full, DD-RSH-CAM's gap can be far too wide: by 1 to 3 eV in the monoxides from MnO to NiO (Liu et al., 2020, J. Phys.: Condens. Matter 32, 015502). In our tests it is 0.7 eV too wide in TiO₂, whose shell is empty, and in LiCoO₂, whose cobalt has no moment, it is 6.5 eV where HSE06 gives 4.2.", "As the Fermi level rises through the gap, the defect's charge goes from 0 to −1. (0/−1) lies 0.92 eV above the valence-band top and 2.49 eV below the conduction-band bottom. No positive state was found to be stable in the gap.", "Counting from the valence-band top, the study from r²SCAN's energies, in HSE06's gap of 2.4 eV, has (0/−1) not settled.", "At a charge of −1, it has 1 Ge at 1.79 Å, 1 Pt at 2.00 Å and 2 Cd at 2.22 to 2.36 Å, where O had 1 Ge at 1.76 Å, 1 Pt at 2.01 Å and 1 Cd at 2.37 Å. At a charge of 0, with one unpaired electron and 65% of the atoms' spin on one O, it has 1 Ge at 1.79 Å, 1 Pt at 2.00 Å and 2 Cd at 2.22 to 2.36 Å, where O had 1 Ge at 1.76 Å, 1 Pt at 2.01 Å and 1 Cd at 2.37 Å.", "At a charge of 0, DD-RSH-CAM leaves a force of 1.1 eV/Å, net of any in the perfect cell, on an atom, so that state might gain up to some tenths of an eV by relaxing. At a charge of 0 the structure wasn't relaxed in the hybrid, and may spread the hole too far in so polar a crystal, so its level may be deeper."]}, "run_times": {"this_property": ["Our DFT code, r²SCAN DFPT permittivity and Born charges with their ground state (16 atoms, 144 k-points, further k-points of its own for the field's response): 49 s on 16 vCPUs (AMD EPYC).", "Our DFT code, RPA@r²SCAN dielectric matrix at one q-point with its ground state (16 atoms, 3 k-points, 808 empty bands, 150 eV screening cutoff): 12 s on 16 vCPUs (AMD EPYC).", "Our DFT code, DD-RSH-CAM single point (16 atoms, 84 k-points): 97 s on 16 vCPUs (AMD EPYC).", "Our DFT code, DD-RSH-CAM's screened stand-in single point with band energies (16 atoms, 84 k-points, bands at 4 k-points): 1.7 min on 16 vCPUs (AMD EPYC).", "Our DFT code, r²SCAN single point (16 atoms, 48 k-points): 11 s on 4 vCPUs (Intel Xeon).", "Our DFT code, HSE06 single point with band energies (16 atoms, 84 k-points, bands at 4 k-points): 83 s on 16 vCPUs (AMD EPYC).", "Our DFT code, r²SCAN single point with band energies (16 atoms, 120 k-points, bands at 4 k-points): 18 s on 4 vCPUs (Intel Xeon).", "Our DFT code, r²SCAN DFPT Γ-point phonons, permittivity and Born charges with their ground state (16 atoms, 144 k-points, further k-points of its own for the field's response): 2.0 min on 16 vCPUs (AMD EPYC).", "pydefect, finite-size charge corrections, 13 runs: 2 to 3 s each on 4 vCPUs, summing to 27 s.", "Its runs, timed or not, include those on the perfect crystal, and the semilocal search for the defect's structures."]}}